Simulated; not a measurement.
{"formula": "InSe", "space_group": "P-6m2", "property": "barrier to an ion's migration", "of": {"ion": "Se", "charge": -2, "mechanism": "vacancy", "path": "the easiest"}, "method": {"name": "r²SCAN+rVV10 in a supercell, on paths from nudged elastic bands in the learned potential PET-OMat", "program": "The DFT code, with UPET 0.3.1 and ASE 3.30 for the paths", "known_error": "For doubly charged ions in crystals without moments we have compared only four barriers with measurements, which plain r²SCAN missed by 0.1 to 0.3 eV, three of them too low."}, "notes": ["Within one search, any second potential only recalculates the energies, with no atom moved, and its figures aren't given here."], "caution": "Some of these results are doubtful; see the notes after them.", "values": {"barrier_eV": null}, "structure": {"cell": {"a": 4.019, "c": 16.836}, "sites": [["In", "2g", 0, 0, 0.0827], ["In", "2h", "1/3", "2/3", 0.4173], ["Se", "2g", 0, 0, 0.342], ["Se", "2i", "2/3", "1/3", 0.158]], "relaxed_in": "r²SCAN+rVV10", "starting_structure": "a calculated one from the Materials Project"}, "ground_state": {"method": "r²SCAN+rVV10", "program": "dft", "energy_above_hull_meV_per_atom": 0, "magnetic_order": "none"}, "notes_on_the_results": {"notes": ["No barrier is given, since with the charge of Se as a simple ion, the vacancy's supercell has no gap left, so either that isn't its charge or the supercell is too small.", "The search ran in the learned potential PET-OMat, in a supercell of 72 atoms that repeats every 12.1 Å, with the crystal's lattice held. The vacancy is made by removing Se²⁻, against a uniform background charge.", "As the potential relaxes it in this supercell, without DFT, the vacancy is lowest at Se2. It is as low at Se1. In r²SCAN+rVV10, Se1 is the lowest, and Se2 is 0.01 eV higher.", "Energies are counted from the vacancy's lowest form, and the potential's values, in the same supercell, are in brackets. Those values and all of the potential's other figures below come from structures that the potential relaxed and DFT didn't. The vacancy's hop calculated in r²SCAN+rVV10 is one from Se1 to Se1, of 4.02 Å along a, with its saddle at 1.17 eV (1.37).", "The potential's own energies, on structures that it relaxed and DFT didn't, give 1.37 eV in this supercell. Taken as they stand, DFT's give a path in the ab plane at 1.17 eV. That figure fails a check, so it may be far off, and doesn't count as a value.", "The remaining notes are on the crystal's structure and ground state.", "At its size, the gap in r²SCAN+rVV10 is typically 20 to 40% too narrow, by our tests, and can be under half the real one."]}, "run_times": {"this_property": ["The learned potential PET-MAD, relaxations and nudged elastic bands for a vacancy's hops, then single points of the smaller cell in PET-OMat (71 atoms, at least 5 paths, minima and saddles relaxed again with 215 atoms): 10 min on 16 vCPUs (AMD EPYC).", "The learned potential PET-OMat, relaxations and nudged elastic bands for a vacancy's hops, then single points of the smaller cell in PET-MAD (71 atoms, at least 6 paths, minima and saddles relaxed again with 215 atoms): 7.8 min on 16 vCPUs (AMD EPYC).", "The learned potential PET-OMat, finite-difference Hessian to precondition DFT's steps, 3 runs (71 atoms): 49 to 50 s each on 4 vCPUs (AMD EPYC), summing to 2.5 min.", "r²SCAN+rVV10 single point, 15 runs (71 atoms, 4 k-points, charged cell): 16 to 39 s each on 16 vCPUs (AMD EPYC), summing to 7.1 min.", "Together these used 6.8 vCPU-hours."]}}